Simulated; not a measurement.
{"formula": "HfNbZn4", "space_group": "F-43m", "property": "magnetic moments under pressure", "method": {"name": "r²SCAN, from cells of slightly less and more volume with the shape and atoms relaxed, at 0 K", "program": "dft", "known_error": "In our tests of r²SCAN on three strongly magnetic metals, the net moment's fall with pressure was within 12% of the measured one in two of them, but three times too small in YFe₂, and in 29 crystals whose d ln m/d ln V was 1 or more, another meta-GGA found no magnetic order in half, and typically differed by a factor of two in the rest."}, "notes": ["The values leave out spin–orbit coupling.", "The remaining notes are on the crystal's structure and ground state.", "r²SCAN can give a metal moments that are too large, or that the real one lacks, and can choose the wrong order."], "caution": "The crystal's structure or ground state is in some doubt; see the notes after the results.", "values": {"log_moment_slope_with_log_volume": 1.23, "hydrostatic_bulk_modulus_GPa": 135}, "structure": {"cell": {"a": 7.184}, "sites": [["Hf", "4a", 0, 0, 0], ["Nb", "4c", 0.25, 0.25, 0.25], ["Zn", "16e", 0.6246, 0.6246, 0.6246]], "relaxed_in": "r²SCAN", "starting_structure": "a calculated one from the Alexandria database"}, "ground_state": {"method": "r²SCAN", "program": "dft", "energy_above_hull_meV_per_atom": 13, "magnetic_order": "antiferromagnetic"}, "notes_on_the_results": {"notes": ["With 2% less and more volume (steps of 0.02 in ln V), and the shape and atoms relaxed, in the same magnetic order, the pressure changes by +2.83 and −2.59 GPa, which is a bulk modulus of 135 GPa.", "The integral of the spin density's size, which is 0.31 μB per atom, changes by −2.45% when squeezed and by +2.47% when stretched, so d ln m/d ln V is 1.23.", "The remaining notes are on the crystal's structure and ground state.", "In its magnetic order, a distortion strains the crystal by up to 0.9% and shifts atoms by up to 0.02 Å, which is averaged out in the structure that is given."]}, "run_times": {"this_property": ["r²SCAN relaxation in a fixed cell, 5 runs (12 atoms, 500 k-points, spin-polarised): from 20 s (1 step) to 31 s (3 steps) on 16 vCPUs (AMD EPYC), summing to 2.1 min."]}}